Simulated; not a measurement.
{"formula": "Ti4N", "space_group": "Cmmm", "property": "surface energy and work function", "of": {"face": "(2 0 1)", "termination": "Ti, with Ti2N at 0.21 Å beneath it as cut"}, "method": {"name": "r²SCAN on a slab", "program": "dft", "known_error": "In our r²SCAN tests, work functions were 0.2 eV too low on average and up to 0.7 (37 faces of 16 crystals), and five elements' mean surface energies within 21% of measurement; compounds' are untested."}, "notes": ["The surface stress is rough: in our test on one face of a metal, it went from 0.8 to 1.9 N/m with the mesh and the thickness.", "The cut breaks 40.7 Ti–Ti (2.84 to 3.02 Å) and 6.3 Ti–N (2.07 Å) bonds per nm², for the two new faces together.", "The slab is bare and stoichiometric. A learned potential (PET-OMat) chose its cut and starting positions, from which r²SCAN relaxed it. A reconstruction may have been missed, and no other thickness was tried."], "structure": {"cell": {"a": 6.972, "b": 6.928, "c": 3.018}, "sites": [["Ti", "4g", 0.2963, 0, 0], ["Ti", "4j", 0, 0.203, 0.5], ["N", "2c", 0.5, 0, 0.5]], "relaxed_in": "r²SCAN", "starting_structure": "a calculated one from the Alexandria database", "slab": {"atoms": 30, "thickness_A": 13.7, "surface_cell": {"a": 5.77, "b": 5.77, "gamma": 73.8}}}, "values": {"surface_energy_J_per_m2": 2.09, "work_function_eV": 4.25, "tensile_surface_stress_averaged_over_directions_N_per_m": 1.4, "outer_atoms_move_out_from_slab_middle_A": {"Ti": -0.17}}, "ground_state": {"method": "r²SCAN", "program": "dft", "energy_above_hull_meV_per_atom": 32, "magnetic_order": "none"}, "run_times": {"this_property": ["The learned potential PET-OMat, first guess at the structure, which DFT may not use (5 atoms): 7 s on 4 vCPUs (Intel Xeon).", "The learned potential PET-OMat, screening and relaxations of candidate slabs, 3 runs (at most 112 atoms): from 30 s (1 face) to 2.2 min (12 faces) on 16 vCPUs (AMD EPYC), summing to 3.5 min.", "r²SCAN relaxation in a fixed cell (30 atoms, 49 k-points, cell with vacuum, 5 steps): 72 s on 4 vCPUs (Intel Xeon 6975P-C).", "r²SCAN relaxation in a fixed cell (15 atoms, 96 k-points, cell with vacuum, 6 steps): 19 s on 16 vCPUs (AMD EPYC).", "r²SCAN single point (30 atoms, 100 k-points, cell with vacuum): 3 s on one H100 GPU.", "r²SCAN single point, 2 runs (5 atoms): 21 s (2,900 k-points) and 21 s (2,772 k-points) on 4 vCPUs (AMD EPYC).", "r²SCAN single point (15 atoms, 198 k-points, cell with vacuum): 19 s on 16 vCPUs (AMD EPYC).", "r²SCAN relaxation in a fixed cell (20 atoms, 72 k-points, cell with vacuum, 5 steps): 18 s on 16 vCPUs (AMD EPYC).", "r²SCAN single point (20 atoms, 144 k-points, cell with vacuum): 49 s on 16 vCPUs (Intel Xeon).", "r²SCAN single point (5 atoms, 2,736 k-points): 23 s on 4 vCPUs (AMD EPYC 9R45).", "Together these used 93 vCPU-minutes and 3 s of an H100.", "These runs were for 3 cuts of its faces together."]}}